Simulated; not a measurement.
{"formula": "Gd(NO3)(OH)2", "space_group": "P2_1", "property": "lattice thermal conductivity", "of": {"temperature_K": 300}, "method": {"name": "the phonons' Boltzmann equation with three-phonon, four-phonon and isotope scattering but none by spins, and wave-like tunnelling between branches, on forces from r²SCAN+rVV10", "program": "The DFT code, phono3py 4.13 and FourPhonon 1.3, with our own scripts for the force constants", "known_error": "In our tests near 300 K, some in PBEsol, crystals that were too anharmonic for this method or had imaginary modes came out at 0.3 to 4 times the measured value."}, "notes": ["An element's sites are numbered in the order in which the structure lists them.", "Wavevectors q are in the reciprocal axes of the conventional cell.", "The remaining notes are on the crystal's structure and ground state.", "The gap in r²SCAN+rVV10 is typically 20 to 30% too narrow, by our tests.", "r²SCAN+rVV10 can choose the wrong magnetic order, or give one to a crystal that really has none."], "caution": "Some of these results are doubtful; see the notes after them.", "structure": {"cell": {"a": 6.245, "b": 3.71, "c": 7.663, "beta": 97}, "sites": [["Gd", "2a", 0.2362, 0, 0.4059], ["N", "2a", 0.28, 0.3772, 0.0686], ["H", "2a", 0.0999, 0.9968, 0.7613], ["H", "2a", 0.3337, 0.4795, 0.6909], ["O", "2a", 0.0229, 0.0049, 0.6437], ["O", "2a", 0.1546, 0.115, 0.0773], ["O", "2a", 0.3138, 0.5116, 0.9296], ["O", "2a", 0.3742, 0.4974, 0.2146], ["O", "2a", 0.3766, 0.4942, 0.574]], "relaxed_in": "r²SCAN+rVV10", "starting_structure": "a measured one from the Crystallography Open Database"}, "values": {"conductivity_W_per_m_K": null}, "ground_state": {"method": "r²SCAN+rVV10", "program": "dft", "energy_above_hull_meV_per_atom": 0, "magnetic_order": "antiferromagnetic"}, "notes_on_the_results": {"notes": ["The conductivity isn't settled, since the calculation gives its phonons a mean width of 8.6% of their frequencies, which is too wide for the method, whose limit is 8%. That width may be the method's error, since the crystal has stiff bonds, with phonons up to 3730 cm⁻¹, and where such bonds swing, as in a molecular ion, this method can overstate four-phonon scattering. Without four-phonon scattering, whose calculated rates are unsure once they are so high, the mean width would be 2.4%. The fitted force constants give no imaginary phonon.", "Much of the heat would pass by tunnelling between modes, which this method overestimates in a crystal of weakly bound layers, chains or molecules. The solution itself came to 1.77 W/(m K), as a mean over directions. That and the figures below may be far off, and count as no values. In our tests, crystals that were too anharmonic mostly came out at 0.4 to 0.9 times their measured conductivities, but CuI at 4 times. The force constants were fitted to the forces in 70 randomly displaced supercells, with Born charges found by perturbation theory with PBEsol, on the crystal as relaxed in that.", "By direction, the solution came to 1.87 W/(m K) along a, 2.27 along b and 1.22 along c, and its principal values are 1.15, 1.90 and 2.27. The lowest lies 11° from the normal to a and b. The lowest isn't settled, since much of it is tunnelling between modes, which this method overestimates across weakly bound layers or chains.", "The forces are those of the antiferromagnetic state that was calculated, at 0 K. Its spins then have less symmetry than the crystal, so the fit averages the force constants over their domains, and misses the harmonic forces by 0.5%. Heat that the spins carry is left out, and so is their scattering of phonons. That scattering would lower the lattice's part, above all where the spins are disordered. In our test at 300 K, MnF₂, MnO and MnTe, and NiO and Fe₂O₃ with a U, came out at 0.7 to 1.4 times their measured conductivities, but Cr₂O₃ at 3.4 times.", "The heat capacity is 2.55 MJ/(m³ K). In displacements as large as classical thermal motion's, the cubic forces are 14% of the harmonic ones. The strongest bonds set that figure, which says little of a loosely held atom. Over all the modes, most of which carry little heat, the phonons' widths are on average 8.6% of their frequencies, and would be 2.4% without four-phonon scattering. Four-phonon collisions make 25% of the scattering of those that carry the heat.", "Half of the heat is carried by phonons below 46 cm⁻¹, and nine tenths below 155, in a spectrum that reaches 3730 and whose widest gap runs from 1575 to 3692. Half is carried by free paths of over 15 nm, in modes that hold 0.54% of the heat capacity. Half is carried by phonons that are faster than 2.3 km/s, and half by those that live longer than 5.5 ps. These medians follow whichever modes still carry the heat, so more scattering can raise them.", "By frequency, in steps of 50 cm⁻¹ from zero, the shares of the heat are 54, 27, 8, 3, 1, 1 and 2%, with 4% above 350. By branch, counted from the lowest at each wavevector, the first 6 carry 25, 27, 27, 3, 2 and 4%, and the other 48 together 13%.", "These are the 8 modes with the largest shares of the heat on this mesh of 385 wavevectors, each with its number of equivalent wavevectors, its frequency, speed and lifetime, and their joint share: branch 3 at q = (0, 1/11, 0), ×2, 42 cm⁻¹, 5.0 km/s, 16 ps, 6.3%; branch 3 at q = (1/7, 1/11, 0), ×4, 56 cm⁻¹, 4.5 km/s, 6.8 ps, 3.8%; branch 3 at q = (1/7, 0, 0), ×2, 33 cm⁻¹, 4.1 km/s, 15 ps, 3.8%; branch 2 at q = (1/7, 0, 0), ×2, 25 cm⁻¹, 3.1 km/s, 22 ps, 3.2%; branch 1 at q = (1/7, 0, 0), ×2, 17 cm⁻¹, 2.2 km/s, 41 ps, 3.1%; branch 2 at q = (0, 1/11, 0), ×2, 27 cm⁻¹, 3.2 km/s, 17 ps, 2.9%; branch 1 at q = (0, 0, 1/5), ×2, 18 cm⁻¹, 2.0 km/s, 39 ps, 2.8%; branch 1 at q = (0, 1/11, 1/5), ×4, 30 cm⁻¹, 2.7 km/s, 12 ps, 2.4%. The modes nearest Γ also stand for the longer waves that the mesh misses, so their shares, and those of the lowest frequencies, depend on the mesh. The four-phonon rates are sampled at random, so the lifetime and share of a mode that is scattered mostly that way can be far off.", "It would be 35% higher without four-phonon scattering, the same with one isotope of each element, and the same by relaxation times, which treat every collision as resisting the flow. Tunnelling between modes gives 22% of it, or 0.39 W/(m K), which is left out of the shares of the heat above. Our own correction for the longest sound waves, which phono3py's mesh samples poorly, gives 15% of the conductivity. In grains of 100 nm, whose walls scatter every phonon, it is 1.48 W/(m K), or 84% as much. That includes 0.39 W/(m K) of tunnelling, which was calculated again with the walls' scattering added to the modes' widths. Of the heat in those grains, tunnelling aside, half is carried below 54 cm⁻¹ and nine tenths below 207, and the lowest three branches carry 73%. Tunnelling isn't calculated again for the mean values without four-phonon scattering and with one isotope of each element, but is held at 0.39 W/(m K).", "By the fitted force constants, the lowest optical mode at Γ is 77 cm⁻¹, moving the atoms mostly along a, with 67% of its kinetic energy on O (44% on O3 and 17% on O2), 19% on Gd and 14% on N; and the lowest mode of the waves that double the cell, at q = (0, 0, 1/2), is 35 cm⁻¹, moving the atoms mostly along a, with 80% of its kinetic energy on Gd and 19% on O. Under 40 cm⁻¹ the fit can be off by tens of cm⁻¹, and can hide a weak instability. A mode can be low because its atoms are heavy, so these shares needn't show which atom is held most loosely.", "At 300 K its phonons are strongly damped. Heat then also shifts their frequencies, which is left out, and can change the value by a third or more. The widths and the four-phonon share may be too high, and the conductivity too low, since the crystal has stiff bonds, with phonons up to 3730 cm⁻¹, and where such bonds swing, as in a molecular ion, this method can overstate four-phonon scattering. Hydrogen's zero-point motion is large, and its effect on the force constants is left out. In our test, r²SCAN gave LiH 1.5 times its measured conductivity, and NaH 3 times a pressed pellet's.", "A separate calculation of its harmonic spectrum, by frozen waves, found no imaginary mode at its own wavevectors."]}, "run_times": {"this_property": ["Drawing of randomly displaced supercells: 5 s on 4 vCPUs (AMD EPYC).", "r²SCAN+rVV10 single point, 74 runs (spin-polarised): from 20 s (108 atoms, 4 k-points) to 2.5 min (180 atoms, 4 k-points) on 16 vCPUs, summing to 52 min.", "PBEsol single point (36 atoms, 36 k-points, spin-polarised): 17 s on 16 vCPUs (AMD EPYC).", "PBEsol relaxation, 2 runs (36 atoms, spin-polarised): 49 s (120 k-points, 2 steps) and 57 s (36 k-points, 10 steps) on 16 vCPUs (AMD EPYC).", "PBEsol single point with band energies, 3 runs (36 atoms, 120 k-points, spin-polarised): from 56 s (bands at 30 k-points) to 75 s (bands at 112 k-points) on 16 vCPUs (AMD EPYC), summing to 3.3 min.", "PBEsol DFPT permittivity and Born charges with their ground state (36 atoms, 36 k-points, further k-points of its own for the field's response, spin-polarised): 66 s on 16 vCPUs (AMD EPYC).", "phono3py and FourPhonon, phonon Boltzmann transport with three-phonon scattering and randomly sampled four-phonon processes, after a fit of force constants to given forces (18 atoms, 385 three-phonon q-points): 12 min on 16 vCPUs (AMD EPYC).", "Together these used 19 vCPU-hours."]}}